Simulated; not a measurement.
{"formula": "C10H24Br3HgN", "space_group": "P-1", "property": "Bader charges", "method": {"name": "r²SCAN+rVV10, with Bader's analysis of the density", "program": "our DFT code", "known_error": "In our tests on over 100 crystals, our DFT code's and VASP's mean charges of an element differed by 0.01 e in the median, and by about 0.3 e at most, in perchlorates, where our DFT code's match a calculation with all the electrons."}, "notes": ["Sites are numbered by element in the order of the structure's list, and are given only where an element's atoms differ by 0.05 e or more.", "A Bader charge is not an oxidation state: in a salt it's usually smaller, and in an alloy it also counts how the atoms share the space.", "Our own script averages the atoms' charges, and gives any maximum of the density on a bond between two like atoms of a non-metal or metalloid to those atoms.", "The values leave out spin–orbit coupling.", "The remaining notes are on the crystal's structure and ground state.", "In a crystal of molecules, the gap in r²SCAN+rVV10 was typically 35 to 45% narrower than by G₀W₀ in our tests."], "values": {"mean_charges_e": {"N": -1.0, "H": 0.04, "Hg": 0.69, "C": 0.09, "Br": -0.49}, "charges_of_unlike_sites_e": {"H1": 0.0, "H2": 0.07, "H3": -0.01, "H4": 0.04, "H5": 0.07, "H6": 0.01, "H7": 0.01, "H8": 0.06, "H9": 0.03, "H10": 0.0, "H11": 0.07, "H12": 0.02, "H13": 0.08, "H14": 0.04, "H15": 0.0, "H16": 0.04, "H17": 0.08, "H18": 0.06, "H19": 0.04, "H20": 0.02, "H21": 0.05, "H22": 0.05, "H23": 0.03, "H24": 0.03, "C1": 0.01, "C2": 0.23, "C3": 0.03, "C4": 0.26, "C5": -0.02, "C6": 0.24, "C7": -0.03, "C8": 0.25, "C9": -0.04, "C10": -0.03}, "mean_basin_volumes_Å3": {"N": 7.2, "H": 6.5, "Hg": 24.5, "C": 8.8, "Br": 38.4}}, "structure": {"cell": {"a": 7.531, "b": 10.253, "c": 11.19, "alpha": 75.94, "beta": 70.35, "gamma": 84.98}, "sites": [["N", "2i", 0.07, 0.1849, 0.1988], ["H", "2i", -0.0017, 0.7905, 0.2589], ["H", "2i", -0.0012, 0.3399, 0.2996], ["H", "2i", 0.054, 0.3933, 0.8387], ["H", "2i", 0.0452, 0.9742, 0.6428], ["H", "2i", 0.0907, 0.6549, 0.8692], ["H", "2i", 0.0838, 0.1533, 0.9491], ["H", "2i", 0.0321, 0.1482, 0.4722], ["H", "2i", 0.1172, 0.9666, 0.7777], ["H", "2i", 0.1386, 0.6479, 0.2899], ["H", "2i", 0.1562, 0.8449, 0.9531], ["H", "2i", 0.148, 0.3441, 0.0335], ["H", "2i", 0.1868, 0.6088, 0.0693], ["H", "2i", 0.2054, 0.2688, 0.4369], ["H", "2i", 0.1877, 0.0377, 0.0936], ["H", "2i", 0.2424, 0.7898, 0.168], ["H", "2i", 0.2572, 0.7757, 0.5899], ["H", "2i", 0.2385, 0.3323, 0.2081], ["H", "2i", 0.2466, 0.0207, 0.2355], ["H", "2i", 0.3313, 0.7699, 0.7252], ["H", "2i", 0.2701, 0.1203, 0.3793], ["H", "2i", 0.3782, 0.9124, 0.5944], ["H", "2i", 0.4137, 0.2332, 0.9815], ["H", "2i", 0.4708, 0.2149, 0.126], ["H", "2i", 0.4784, 0.9158, 0.9572], ["Hg", "2i", 0.4609, 0.3887, 0.6708], ["C", "2i", 0.0302, 0.7826, 0.0052], ["C", "2i", 0.0238, 0.281, 0.0867], ["C", "2i", 0.0697, 0.672, 0.1128], ["C", "2i", 0.0948, 0.9061, 0.7164], ["C", "2i", 0.115, 0.7286, 0.2128], ["C", "2i", 0.1182, 0.2718, 0.2755], ["C", "2i", 0.1586, 0.1957, 0.3974], ["C", "2i", 0.2333, 0.0931, 0.1498], ["C", "2i", 0.2739, 0.8351, 0.654], ["C", "2i", 0.4188, 0.1625, 0.0704], ["Br", "2i", 0.2267, 0.508, 0.5338], ["Br", "2i", 0.4441, 0.5127, 0.8479], ["Br", "2i", 0.4385, 0.1323, 0.7145]], "relaxed_in": "r²SCAN+rVV10", "starting_structure": "a measured one from the Crystallography Open Database"}, "ground_state": {"method": "r²SCAN+rVV10", "program": "our DFT code", "energy_above_hull_meV_per_atom": 62, "magnetic_order": "none"}, "run_times": {"this_property": ["Our DFT code, r²SCAN+rVV10 single point with Bader charges (78 atoms, 60 k-points): 30 s on 16 vCPUs (AMD EPYC)."]}}